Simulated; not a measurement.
{"formula": "ZnMn11O16", "space_group": "C222", "property": "magnetic ground state among collinear orders", "method": {"name": "r²SCAN+U (U = 1.7 eV on Mn)", "program": "dft", "known_error": "On oxides and halides with a U in our tests, it told rightly whether a magnet has a net moment or is an antiferromagnet in 158 of 184, missed measured ordered moments by 0.3 μB on average, and gave an order to 10 of 11 that really have none. Its competing phases and elements may have used one too. Put on one zero, their energies agreed within 0.13 meV per atom in nine of ten, but about one magnetic run in fifty ended in another state."}, "notes": ["The moments are spins alone, and a site's is that within a sphere whose radius is about 0.4 of its atom's shortest bond.", "A label such as Mn1 counts that element's sites, in the structure's order.", "In our tests on oxides, the gap in r²SCAN with a U missed measured ones by 0.5 eV on average, and was about as often too wide as too narrow."], "caution": "Some of these results are doubtful; see the notes after them.", "structure": {"cell": {"a": 8.116, "b": 9.427, "c": 8.193}, "sites": [["Zn", "2a", 0, 0, 0], ["Mn", "2c", 0.5, 0, 0.5], ["Mn", "4k", 0.25, 0.25, 0.7502], ["Mn", "8l", 0.1239, 0.1241, 0.3731], ["Mn", "8l", 0.1264, 0.3757, 0.1234], ["O", "8l", 0.1107, 0.3832, 0.8884], ["O", "8l", 0.1123, 0.117, 0.6097], ["O", "8l", 0.1355, 0.1291, 0.1356], ["O", "8l", 0.1393, 0.3669, 0.359]], "relaxed_in": "r²SCAN+U (U = 1.7 eV on Mn)", "starting_structure": "a calculated one from the Materials Project"}, "values": {"magnetic_order": "ferrimagnetic", "kind_of_order_is_decided_in_this_method": false, "net_moment_μB_per_formula_unit": 5.0, "magnetisation_T": 0.19, "site_moments_μB": {"Mn1": -4.04, "Mn2": 4.02, "Mn3": [3.36, -3.32], "Mn4": [3.36, -3.32], "O1": [0.06, -0.06], "O2": [0.06, -0.06], "O3": [0.05, -0.05], "O4": [0.03, -0.03]}, "list_of_orders": [{"order": "spins opposed in all of the Mn3–Mn4 pairs at 2.89 Å, all of the Mn4–Mn4 pairs at 3.09 Å, all of the Mn3–Mn3 pairs at 3.10 Å, half of the Mn4–Mn4 pairs at 3.11 Å, none at 3.13 Å and 1/4 of the Mn3–Mn3 pairs at 3.14 Å", "energy_meV_per_magnetic_atom": -42}, {"order": "the ground state's order (spins opposed in all of the Mn3–Mn4 pairs at 2.89 Å, none of the Mn4–Mn4 pairs at 3.09 Å, all of the Mn3–Mn3 pairs at 3.10 Å, all of the Mn4–Mn4 pairs at 3.11 Å, all at 3.13 Å and half of the Mn3–Mn3 pairs at 3.14 Å)", "energy_meV_per_magnetic_atom": -42}, {"order": "spins opposed in all of the Mn3–Mn4 pairs at 2.89 Å, all of the Mn4–Mn4 pairs at 3.09 Å, none of the Mn3–Mn3 pairs at 3.10 Å, none of the Mn4–Mn4 pairs at 3.11 Å, none at 3.13 Å and half of the Mn3–Mn3 pairs at 3.14 Å", "energy_meV_per_magnetic_atom": -41}, {"order": "parallel spins", "energy_meV_per_magnetic_atom": 0}]}, "ground_state": {"method": "r²SCAN+U", "program": "dft", "energy_above_hull_meV_per_atom": 0}, "notes_on_the_results": {"notes": ["By their coarse meshes of k-points, the list's energies can be several meV off.", "The magnetic order is undecided, since the lowest states are too close to rank with confidence. One of them has opposed spins and no net moment, and the values are for another. Spins are opposed in all of the Mn3–Mn4 pairs at 2.88 Å and in all of the Mn4–Mn4 pairs at 2.88 Å.", "This is the lowest state found from 88 collinear starts. The list's distances and energies, per Mn, are from rougher runs with fewer k-points, on the structure relaxed from parallel spins. With the two compared states relaxed and with the full k-points, this state lies 44 meV per Mn below parallel spins. The order that is lowest in the list ends 0.2 meV per Mn above this one. The gap depends on the order: in r²SCAN+U and on the same k-points, another state, with opposed spins and no net moment, has a gap that is 0.22 eV wider. The list leaves out further states, from −39 up.", "In its magnetic order, a distortion shifts atoms by up to 0.02 Å, which is averaged out in the structure that is given.", "The electrons with a U may settle in several states, and this is the lowest that a search found in this cell."]}}